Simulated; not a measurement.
{"title": "On YF₃(010), one Y atom takes 3 CH₃ in exchange for the surface's halide", "sort": "ligand exchange", "process": "A model of a step in thermal atomic layer etching. Materials and reagents are varied systematically, so this pair needn't be a known or workable etch.", "surface": "YF₃(010). The reacting atom is one of the top Y atoms, chosen for its low coordination. It starts with 8 F as neighbours, of which no F is terminal.", "notation": "Each energy is that of its equation's right side less the left, so it's negative where energy is released. What isn't in square brackets is a gas.", "series": [{"series": "On fluorides and fluorinated surfaces, a metal atom takes 3 CH₃ in exchange for the surface's halide", "what_changes": "the surface", "here": "YF₃(010)"}, {"series": "On YF₃(010), one Y atom takes 3 of an anionic ligand in exchange for the surface's halide", "what_changes": "the ligand", "here": "CH₃"}, {"series": "On YF₃(010), one Y atom takes one CH₃ after another", "what_changes": "their number", "here": 3}, {"series": "On fluorides and fluorinated surfaces, a metal atom takes as many CH₃ as its valence", "what_changes": "the surface", "here": "YF₃(010)"}], "method": {"slab": "The slab was cut from the crystal, at r²SCAN+rVV10's lattice, as a stoichiometric and nonpolar one whose ending the learned potential PET-MAD chose. Both its sides were relaxed in r²SCAN+rVV10 before its lowest atoms were held. For this record DFT relaxed all but the 36 held atoms of the slab's 144 (Y₃₆F₁₀₈), in a periodic cell of 13.02 by 13.46 Å at 71° (1.66 nm²) that is 30 Å high.", "dft": "Plane-wave PAW DFT in our DFT code, with a cutoff of 570 eV (around which the plane waves fade out), the Γ point alone, Gaussian smearing of 0.02 eV and a dipole correction. Each gas is one molecule in a box, at the same cutoff. Structures were converged on r²SCAN+rVV10's own forces, to 0.03 eV/Å unless a doubt says otherwise, by our optimiser, in which a learned potential only chooses the next point. Each energy is then a single point with a search for lower electronic states, magnetic ones included. The values in HSE06-D3(BJ), rev-vdW-DF2, RPBE and ωB97M-V are such single points on r²SCAN+rVV10's structures, and not those methods' own minima or saddles. RPBE has no dispersion term, so can put a state that dispersion binds, as it does a large adsorbed molecule, far too high.", "search": "Each changed surface was searched with the potential PET-MAD-S 1.6, learned from r²SCAN without spin, with D3(BJ) added, in 432 to 480 relaxations from random starts, short hot dynamics, ligands placed anew and hops of anions. Only forms in which every ligand is whole and bonded to the reacting atom, and no other metal atom has moved by over 1.6 Å, were counted. Those counts include a deeper search, from new starts and with more moves of anions, for the surface with 2 CH₃ on its Y atom and 2 F fewer, the surface with 3 CH₃ on its Y atom and 3 F fewer and the surface without its Y atom and 3 F. The vacancy was also searched without the limit on moves, which gained 0.1 eV at most. Molecules' shapes and spins were searched with the learned potential OrbMol-v2. DFT relaxed the lowest one or few of each, and its own lowest is given. A lower form may exist.", "crystal": "The bulk crystal is YF₃ in the space group Pnma, relaxed in r²SCAN+rVV10, with a 4×3×5 mesh of k-points."}, "known_errors": ["This sort missed our check against the temperatures at which chlorosilanes and TiCl₄ begin to etch fluoride powders, which tests only an order. Over 17 cases, the energy of an atom's whole removal from one flat face in r²SCAN+rVV10 put 28 of 38 like pairs (74%) in the measured order, where the mark was 75% and chance gives 50%. Those cases rest on seven slabs, and no other ligand or sort of surface was tested.", "A search with twice the effort and another seed led DFT to a form of one of the changed surfaces over 0.1 eV lower in 11 of 46 repeated cases (by up to 1.33 eV). Those repeats were made without any deeper search. On halides, slabs with 1.5 to 2.1 times the atoms changed 12 cases' energies by 0.076 eV on average (2.1% of their mean size), and by at most 0.22. VASP, on the same structures and where it found the same total moments, changed 26 cases' energies by 0.035 eV on average (1.3% of their mean size), and by at most 0.18. A finer k-mesh changed 24 cases' energies by 0.007 eV on average (0.2% of their mean size), and by at most 0.08.", "With two or more ligands on the atom, one search alone can miss a far lower form. ", "Molecules and crystals passed our check of the changes between like cases, against measured or tabulated enthalpies, which include the vibrations that these energies lack. r²SCAN+rVV10's mean errors, with their shares of the enthalpies' mean size, were 0.17 eV (5%) for 19 sublimations of halides, 0.10 eV (9%) for 13 gaseous dimers and adducts, 0.31 eV (33%) for 9 gas reactions that each exchange two to four F for Cl (half of it from InF₃ alone) and 0.33 eV (35%) for 4 reactions that form gaseous acetylacetonates. In the first two groups its values mostly lie above the enthalpies. On r²SCAN+rVV10's structures the four shares were 4, 8, 50 and 52% in HSE06-D3(BJ); 11, 10, 39 and 46% in rev-vdW-DF2; 43, 42, 41 and 53% in RPBE; 4, 5, 35 and 24% in ωB97M-V.", "Energies are electronic ones, extrapolated to no smearing, with no zero-point, thermal or entropy terms and no spin–orbit coupling. They hold for this slab and coverage, and the slab's size wasn't varied for this case.", "These are differences between minima. No barrier was calculated, nor any decomposition of the ligands, and each gas is the one written molecule, though some would condense or form larger ones."], "values": [{"quantity": "energy to take up the last ligand from its acid", "definition": "[the surface with 2 CH₃ on its Y atom and 2 F fewer] + CH₄ → [the surface with 3 CH₃ on its Y atom and 3 F fewer] + HF", "eV": {"r²SCAN+rVV10": 3.83, "HSE06-D3(BJ)": 3.65, "rev-vdW-DF2": 3.78, "RPBE": 4.2, "ωB97M-V": 3.82}, "agreement": "The 4 methods with dispersion agree on the sign, and span 0.18 eV, or 5% of r²SCAN+rVV10's value. RPBE, without dispersion, has the same sign as r²SCAN+rVV10."}, {"quantity": "energy for the atom to leave with its ligands", "definition": "[the surface with 3 CH₃ on its Y atom and 3 F fewer] → [the surface without its Y atom and 3 F] + Y(CH₃)₃", "eV": {"r²SCAN+rVV10": 5.04, "HSE06-D3(BJ)": 4.62, "rev-vdW-DF2": 4.14, "RPBE": 1.36, "ωB97M-V": 5.17}, "agreement": "The 4 methods with dispersion agree on the sign, and span 1.03 eV, or 20% of r²SCAN+rVV10's value. RPBE, without dispersion, has the same sign as r²SCAN+rVV10."}, {"quantity": "energy for the atom to leave as its plain halide", "definition": "[the starting surface] → [the surface without its Y atom and 3 F] + YF₃", "eV": {"r²SCAN+rVV10": 6.57, "HSE06-D3(BJ)": 5.97, "rev-vdW-DF2": 5.6, "RPBE": 3.51, "ωB97M-V": 6.66}, "agreement": "The 4 methods with dispersion agree on the sign, and span 1.06 eV, or 16% of r²SCAN+rVV10's value. RPBE, without dispersion, has the same sign as r²SCAN+rVV10."}, {"quantity": "energy of the whole removal from this site", "definition": "[the starting surface] + 3 CH₄ → [the surface without its Y atom and 3 F] + Y(CH₃)₃ + 3 HF", "eV": {"r²SCAN+rVV10": 14.86, "HSE06-D3(BJ)": 13.94, "rev-vdW-DF2": 13.72, "RPBE": 11.57, "ωB97M-V": 14.85}, "agreement": "The 4 methods with dispersion agree on the sign, and span 1.14 eV, or 8% of r²SCAN+rVV10's value. RPBE, without dispersion, has the same sign as r²SCAN+rVV10."}, {"quantity": "energy of the whole removal from the bulk crystal", "definition": "[one Y atom's share of the bulk crystal] + 3 CH₄ → Y(CH₃)₃ + 3 HF", "eV": {"r²SCAN+rVV10": 13.11, "HSE06-D3(BJ)": 12.46, "rev-vdW-DF2": 12.24, "RPBE": 10.68, "ωB97M-V": 13.02}, "agreement": "The 4 methods with dispersion agree on the sign, and span 0.87 eV, or 7% of r²SCAN+rVV10's value. RPBE, without dispersion, has the same sign as r²SCAN+rVV10."}, {"quantity": "energy to take up the last ligand from another reagent", "definition": "[the surface with 2 CH₃ on its Y atom and 2 F fewer] + Al(CH₃)₃ → [the surface with 3 CH₃ on its Y atom and 3 F fewer] + AlF(CH₃)₂", "eV": {"r²SCAN+rVV10": 1.66, "HSE06-D3(BJ)": 1.61, "rev-vdW-DF2": 1.68, "RPBE": 2.14, "ωB97M-V": 1.7}, "agreement": "The 4 methods with dispersion agree on the sign, and span 0.09 eV, or 5% of r²SCAN+rVV10's value. RPBE, without dispersion, has the same sign as r²SCAN+rVV10."}, {"quantity": "energy of the whole removal from this site by that reagent", "definition": "[the starting surface] + 3 Al(CH₃)₃ → [the surface without its Y atom and 3 F] + Y(CH₃)₃ + 3 AlF(CH₃)₂", "eV": {"r²SCAN+rVV10": 8.35, "HSE06-D3(BJ)": 7.82, "rev-vdW-DF2": 7.41, "RPBE": 5.39, "ωB97M-V": 8.51}, "agreement": "The 4 methods with dispersion agree on the sign, and span 1.10 eV, or 13% of r²SCAN+rVV10's value. RPBE, without dispersion, has the same sign as r²SCAN+rVV10."}], "notes": ["In the search for the surface with 2 CH₃ on its Y atom and 2 F fewer, the learned potential met a form 1.40 eV below its own lowest, in which a ligand broke up or bonded to another atom than a metal's, and which DFT didn't calculate. That potential is unreliable where electrons pass to such a metal: it put a hydride on ZrF₄ 2.2 eV lower with its H moved to an F, which in r²SCAN+rVV10 is 2.7 eV higher.", "With 2 CH₃, a form with a ligand on a neighbouring atom may lie lower.", "In the search for the surface with 3 CH₃ on its Y atom and 3 F fewer, the learned potential met a form 2.11 eV below its own lowest, in which a ligand broke up or bonded to another atom than a metal's, and which DFT didn't calculate. That potential is unreliable where electrons pass to such a metal: it put a hydride on ZrF₄ 2.2 eV lower with its H moved to an F, which in r²SCAN+rVV10 is 2.7 eV higher.", "With 3 CH₃, a form with a ligand on a neighbouring atom may lie lower."], "states": {"about": "All of these are r²SCAN+rVV10's, unless a key names another method. An atom's number is its place in the cell, and a bonded neighbour is any atom within about 1.3 times the sum of the covalent radii. A slab's gap and edges are those of the whole thin slab at its k-points, surface states and underside included, so they aren't the material's own. Where a molecule has no bound empty level, its LUMO is a state of its box. The dipole is the whole cell's, and is positive where its positive end is on top. Numbers differ from state to state. Positions are those of the reacting atom, its ligands and their bonded neighbours, or of the atoms around a vacancy, with the vacuum along +z.", "each": [{"state": "the starting surface", "formula": "Y₃₆F₁₀₈", "bonded_neighbours_Å": {"Y27": "8 F at 2.22 to 2.46"}, "bonds_that_tie_it_to_the_surface_Å": {"Y27": [2.22, 2.22, 2.26, 2.27, 2.28, 2.32, 2.39, 2.46]}, "bader_charges_e": {"Y27": 2.43}, "gap_eV": {"r²SCAN+rVV10": 7.86, "HSE06-D3(BJ)": 9.2}, "band_edges_from_the_vacuum_eV": {"r²SCAN+rVV10": {"highest_filled": -9.48, "lowest_empty": -1.62}, "HSE06-D3(BJ)": {"highest_filled": -10.58, "lowest_empty": -1.39}}, "dipole_e_Å": 0.01, "positions_Å": "Y27 10.50 5.57 14.11; F57 12.57 6.51 14.15; F61 10.30 7.43 12.80; F67 8.23 6.51 14.16; F95 11.31 3.32 14.16; F101 11.38 5.33 11.98; F102 9.23 4.24 12.80; F124 10.25 7.39 15.37; F128 9.29 4.20 15.37"}, {"state": "the surface with 2 CH₃ on its Y atom and 2 F fewer", "formula": "Y₃₆C₂H₆F₁₀₆", "bonded_neighbours_Å": {"Y27": "F100 2.25, F60 2.28, F122 2.28, F99 2.33, F126 2.39, F66 2.43, C147 2.59, C143 2.61"}, "bonds_that_tie_it_to_the_surface_Å": {"Y27": [2.25, 2.28, 2.28, 2.33, 2.39, 2.43]}, "ligands'_bonds_to_metal_atoms_Å": ["CH₃: C143–Y11 2.55, C143–Y27 2.61", "CH₃: C147–Y27 2.59, C147–Y28 2.56"], "rise_from_its_starting_place_Å": 0.01, "bader_charges_e": {"Y27": 2.33, "C143": -0.57, "C147": -0.56, "sum over the ligands": -1.35}, "gap_eV": {"r²SCAN+rVV10": 4.96, "HSE06-D3(BJ)": 5.84}, "dipole_e_Å": 0.08}, {"state": "the surface with 3 CH₃ on its Y atom and 3 F fewer", "formula": "Y₃₆C₃H₉F₁₀₅", "other_starts_relaxed_by_dft_lie_higher_by_eV": [0.0, 0.0, 0.03], "bonded_neighbours_Å": {"Y27": "F101 2.20, F66 2.29, F60 2.31, F94 2.38, F100 2.44, H148 2.34, H147 2.43, C150 2.55, C146 2.60, C142 2.68"}, "bonds_that_tie_it_to_the_surface_Å": {"Y27": [2.2, 2.29, 2.31, 2.38, 2.44]}, "ligands'_bonds_to_metal_atoms_Å": ["CH₃: C142–Y11 2.48, C142–Y27 2.68", "CH₃: C146–Y8 2.55, C146–Y27 2.60, C146–Y35 2.65", "CH₃: C150–Y27 2.55, C150–Y28 2.56"], "rise_from_its_starting_place_Å": 0.09, "bader_charges_e": {"Y27": 2.27, "C142": -0.57, "C146": -0.64, "C150": -0.57, "sum over the ligands": -1.98}, "gap_eV": {"r²SCAN+rVV10": 4.81, "HSE06-D3(BJ)": 5.7}, "band_edges_from_the_vacuum_eV": {"r²SCAN+rVV10": {"highest_filled": -6.45, "lowest_empty": -1.64}, "HSE06-D3(BJ)": {"highest_filled": -7.03, "lowest_empty": -1.33}}, "dipole_e_Å": 0.14, "positions_Å": "Y8 13.60 8.85 14.12; Y11 8.97 8.77 14.12; Y27 10.23 5.53 14.20; Y28 8.98 2.34 14.10; Y35 14.98 5.60 14.14; F60 10.30 7.44 12.90; F66 8.16 6.48 14.07; F94 11.27 3.39 14.23; F100 11.33 5.34 12.03; F101 9.15 4.20 12.82; C142 9.87 7.46 16.03; H143 10.20 6.59 16.62; H144 10.53 8.27 16.38; H145 8.88 7.68 16.47; C146 12.57 6.58 14.64; H147 11.78 7.32 14.75; H148 12.47 6.01 13.71; H149 12.61 5.95 15.54; C150 9.06 4.11 15.96; H151 9.96 4.30 16.57; H152 8.33 4.86 16.28; H153 8.67 3.19 16.43"}, {"state": "CH₄", "formula": "CH₄", "bonded_neighbours_Å": {"H1": "C2 1.09"}, "bader_charges_e": {"H1": -0.01, "C2": 0.02}}, {"state": "HF", "formula": "HF", "bonded_neighbours_Å": {"H1": "F2 0.92"}, "bader_charges_e": {"H1": 0.72, "F2": -0.72}}, {"state": "the surface without its Y atom and 3 F", "formula": "Y₃₅F₁₀₅", "other_starts_relaxed_by_dft_lie_higher_by_eV": [0.08, 0.15], "bonded_neighbours_Å": {"F100": "Y27 2.15, Y29 2.22", "F60": "Y11 2.14, Y12 2.28", "F99": "Y12 2.16, Y26 2.18", "F124": "Y11 2.20, Y30 2.24", "F93": "Y25 2.17, Y27 2.21", "Y27": "F100 2.15, F96 2.20, F93 2.21, F103 2.22, F107 2.28, F125 2.28, F102 2.41", "Y11": "F60 2.14, F124 2.20, F70 2.23, F121 2.24, F64 2.25, F66 2.28, F57 2.48", "F56": "Y8 2.17, Y34 2.24"}, "gap_eV": {"r²SCAN+rVV10": 7.24, "HSE06-D3(BJ)": 8.47}, "dipole_e_Å": 0.33, "positions_Å": "Y11 9.01 8.77 13.99; Y27 9.16 2.35 14.03; F56 13.67 7.05 15.16; F60 10.40 7.58 12.88; F93 11.24 2.96 14.44; F99 11.41 5.34 11.85; F100 9.31 4.11 12.81; F124 8.19 6.81 14.54"}, {"state": "Y(CH₃)₃", "formula": "YC₃H₉", "bonded_neighbours_Å": {"Y1": "C6 2.33, C10 2.33, C2 2.33"}, "bader_charges_e": {"Y1": 1.97, "C2": -0.55, "C6": -0.55, "C10": -0.55}, "homo_lumo_gap_eV": {"r²SCAN+rVV10": 3.41, "HSE06-D3(BJ)": 3.9}, "positions_Å": "Y1 9.30 8.44 9.01; C2 7.37 7.20 9.49; H3 7.43 6.64 10.43; H4 6.53 7.90 9.60; H5 7.08 6.49 8.71; C6 9.71 9.83 10.83; H7 9.95 9.31 11.77; H8 10.51 10.57 10.66; H9 8.80 10.41 11.03; C10 8.83 9.79 7.17; H11 9.60 10.55 6.96; H12 8.64 9.25 6.24; H13 7.91 10.35 7.39"}, {"state": "YF₃", "formula": "YF₃", "bonded_neighbours_Å": {"Y1": "F2 1.99, F4 1.99, F3 1.99"}, "bader_charges_e": {"Y1": 2.32, "F4": -0.77}}, {"state": "Al(CH₃)₃", "formula": "AlC₃H₉", "bonded_neighbours_Å": {"Al1": "C2 1.95, C10 1.95, C6 1.95"}, "bader_charges_e": {"Al1": 2.35, "C10": -0.75}}, {"state": "AlF(CH₃)₂", "formula": "AlC₂H₆F", "bonded_neighbours_Å": {"Al1": "F2 1.66, C3 1.94, C7 1.94"}, "bader_charges_e": {"Al1": 2.41, "F2": -0.89, "C7": -0.77}}]}, "run_times": ["r²SCAN+rVV10 relaxation in our DFT code, with the learned potential PET-MAD choosing the steps, 12 runs (140 to 153 atoms): 48 to 206 s each on 16 vCPUs (AMD EPYC, Intel Xeon).", "r²SCAN+rVV10 single point in our DFT code, with a search for lower electronic states, 12 runs (140 to 153 atoms): 97 to 260 s each on 16 vCPUs (AMD EPYC, Intel Xeon).", "search for low forms with the learned potential PET-MAD and D3(BJ), 9 runs (140 to 153 atoms): 1,360 to 5,103 s each on 16 vCPUs (AMD EPYC).", "search for low forms with the learned potential PET-MAD and D3(BJ) (144 atoms): 2,673 s on 32 vCPUs (AMD EPYC).", "rev-vdW-DF2 single point in our DFT code, with a search for lower electronic states, 5 runs (140 to 153 atoms): 47 to 104 s each on 16 vCPUs (AMD EPYC, Intel Xeon).", "RPBE single point in our DFT code, with a search for lower electronic states, 5 runs (140 to 153 atoms): 35 to 124 s each on 16 vCPUs (AMD EPYC, Intel Xeon).", "HSE06-D3(BJ) single point in our DFT code, with a search for lower electronic states, 4 runs (140 to 153 atoms): 19 to 22 s each on one H200.", "ωB97M-V single point in our DFT code, with a search for lower electronic states, 4 runs (140 to 153 atoms): 54 to 79 s each on one H200.", "search for a molecule's low forms with the learned potential OrbMol-v2, 6 runs (2 to 13 atoms): 12 to 22 s each on 8 vCPUs (AMD EPYC, Intel Xeon).", "r²SCAN+rVV10 relaxation of a molecule in our DFT code, with the learned potential OrbMol-v2 choosing the steps, 6 runs (2 to 13 atoms): 12 to 32 s each on 16 vCPUs (AMD EPYC).", "r²SCAN+rVV10 single point of a molecule in our DFT code, with a search for lower electronic states, 6 runs (2 to 13 atoms): 32 to 58 s each on 8 vCPUs (AMD EPYC).", "rev-vdW-DF2 single point of a molecule in our DFT code, with a search for lower electronic states, 6 runs (2 to 13 atoms): 18 to 47 s each on 8 vCPUs (AMD EPYC).", "RPBE single point of a molecule in our DFT code, with a search for lower electronic states, 6 runs (2 to 13 atoms): 9 to 24 s each on 8 vCPUs (AMD EPYC, Intel Xeon).", "HSE06-D3(BJ) single point of a molecule in our DFT code, with a search for lower electronic states, 5 runs (2 to 13 atoms): 19 to 41 s each on 8 vCPUs (AMD EPYC).", "ωB97M-V single point of a molecule in our DFT code, with a search for lower electronic states, 3 runs (2 to 5 atoms): 66 to 103 s each on 8 vCPUs (AMD EPYC).", "HSE06-D3(BJ) single point in our DFT code, with a search for lower electronic states (140 atoms): 21 s on one H100.", "ωB97M-V single point in our DFT code, with a search for lower electronic states (140 atoms): 56 s on one H100.", "HSE06-D3(BJ) single point of a molecule in our DFT code, with a search for lower electronic states (13 atoms): 9 s on one H200.", "ωB97M-V single point of a molecule in our DFT code, with a search for lower electronic states, 3 runs (10 to 13 atoms): 17 to 19 s each on one H200.", "a run of our DFT code that needed more memory, 2 runs (10 to 13 atoms): 31 to 49 s each on 8 vCPUs (AMD EPYC).", "r²SCAN+rVV10 single point of the bulk crystal in our DFT code, with a search for lower electronic states (16 atoms): 11 s on 16 vCPUs (AMD EPYC).", "rev-vdW-DF2 single point of the bulk crystal in our DFT code, with a search for lower electronic states (16 atoms): 7 s on 16 vCPUs (AMD EPYC).", "RPBE single point of the bulk crystal in our DFT code, with a search for lower electronic states (16 atoms): 6 s on 16 vCPUs (AMD EPYC).", "HSE06-D3(BJ) single point of the bulk crystal in our DFT code, with a search for lower electronic states (16 atoms): 19 s on one H100.", "ωB97M-V single point of the bulk crystal in our DFT code, with a search for lower electronic states (16 atoms): 21 s on one H100."]}